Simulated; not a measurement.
{"material": "Ag(001) on HfO₂(−111) (baddeleyite structure)", "family": "metal films on oxides and halides", "design": {"metal": "Ag(001)", "substrate": "HfO2(-111)"}, "interface": "Ag(001) on HfO₂(−111) (baddeleyite structure)", "metal_structure": "fcc", "model": "A clean film on a clean face, at 0 K. It is strained to a common cell with at least six of its atoms to a layer, and never to a smaller one or a multiple of that, even where the two lattices match, so it usually meets the face at many different sites. The work of adhesion is the work to part them, or twice the metal's surface energy if that is less. The contact angle follows from it by the Young–Dupré equation.", "method": "r²SCAN+rVV10 with PAW at 450 eV, in the DFT code. The learned potential PET-MAD searched for the face's reconstruction and the film's placing, and DFT relaxed the lowest that it found, with the ceramic's lower half held and the film's outer layers rigid. There is no dipole correction. Each material's crystal and surface energy, and an insulator's band edges, were calculated once beforehand, and aren't among this design's timed runs.", "check_against_measurements": {"summary": "The work of adhesion was compared with published wetting, mostly read at second hand (Harding 1970, Ogino 1973, Li 1992, Gladkikh 2015, and others). Nearly all is of liquid drops, whose works were divided by 0.78, the median ratio of the liquids' measured tensions to the calculated surface energies. On 46 pairs, changes were 0.73 J/m² off, against 0.84 for predicting none, but changes of substrate alone were no better than predicting none, and Fe, Co and Ni on silica came out about 1 J/m² too low. So the least change is supported only for a change of metal. A single contact angle, fitted to all pairs, does better, at 0.60. Pairs that reacted in the laboratory were left out, though some are allowed here, such as Ti on MgO. The angle was not scored, and the height and the barrier are unchecked. Three pairs that were found later, on Y₂O₃ and BaTiO₃, were missed by 0.4 to 0.6 J/m², and leave those figures nearly as they are. Only 16 of the listed crystals were compared, so the rest are unchecked, as are films of Sb, Bi and compounds.", "properties": {"work of adhesion": {"bar": "missed, with an error in a change of 0.73 J/m² where at most 0.45 was allowed, and 73% of signs right where 80% were needed", "least_change_taken_as_resolved": "0.8 J/m²"}}, "failed": {"a work of adhesion's change between two substrates": "an error in a change of 0.68 J/m², against a bar of 0.45 and 0.60 for predicting no change"}}, "known_limit": "The work to part is the strained film's, while the metal's surface energy is the unstrained one. The contact angle, the cap on the work of adhesion and any interface energy therefore mix the two, and may be biased where the strain changes the film's area by over 5%, as it does in this cell. The size of that bias wasn't calculated.", "work_of_adhesion_J_per_m2": 0.79, "work_to_part_J_per_m2": 0.79, "work_to_part_before_sides_relax_J_per_m2": 0.88, "work_to_part_by_PET_MAD_J_per_m2": 0.49, "given_back_as_sides_relax_J_per_m2": {"film": 0.01, "ceramic": 0.08}, "contact_angle_degrees": 113, "metal_surface_energy_J_per_m2": 1.29, "ceramic_surface_energy_mean_of_both_faces_J_per_m2": 1.49, "first_layer_above_highest_ceramic_atom_angstrom": 1.94, "first_layer_to_nearest_ceramic_atom": {"Ag–O": {"least_angstrom": 2.19, "mean_angstrom": 2.68, "film_atoms": 10, "film_atoms_near_the_least": 3, "near_means_within_angstrom": 0.35}, "Ag–Hf": {"least_angstrom": 3.2, "mean_angstrom": 3.47, "film_atoms": 10, "film_atoms_near_the_least": 6, "near_means_within_angstrom": 0.35}}, "in_the_top_angstrom_of_a_cell_of_the_bare_face": "4 O and 1 Hf", "area_angstrom2": 87.3, "film_principal_strains": [0.0432, 0.0077], "angle_as_laid_between_film_shortest_in_plane_bond_and_face_shortest_repeat_degrees": 26.1, "k_mesh": [4, 2, 1], "electron_barrier_with_HSE06_edges_eV": 1.64, "ceramic_HSE06_gap_on_its_mesh_eV": 5.71, "barrier_range_over_the_middle_atoms_eV": 0.9, "barrier_definition": "The bulk's HSE06 conduction edge, lined up on the electrostatic potential at the slab's middle atoms, less the slab's r²SCAN+rVV10 Fermi level. The range is the span of those atoms' line-ups. That span is between single sites of a thin, relaxed slab, and isn't the mean's error. In 173 test designs the innermost atoms alone moved the mean by at most about 0.25 eV.", "bulk_HSE06_and_r2SCAN_edges_seconds_on_16_CPUs": 60, "crystals": ["HfO₂ is indexed in P21/c, with a = 5.092 Å, b = 5.184 Å, c = 5.259 Å, β = 99.3°, as DFT relaxed it."], "structure_relaxed_by_PET_MAD": {"cell_angstrom": [[6.702, 0.0, 0.0], [-0.258, 13.026, 0.0], [0.0, 0.0, 27.825]], "elements": ["O", "O", "O", "O", "O", "O", "Hf", "Hf", "O", "O", "Hf", "Hf", "Hf", "Hf", "O", "O", "Hf", "Hf", "O", "O", "O", "O", "O", "O", "O", "O", "O", "O", "O", "O", "Hf", "Hf", "O", "O", "Hf", "Hf", "Hf", "Hf", "O", "O", "Hf", "Hf", "O", "O", "O", "O", "O", "O", "O", "O", "O", "O", "O", "O", "Hf", "Hf", "O", "O", "Hf", "Hf", "Hf", "Hf", "O", "O", "Hf", "Hf", "O", "O", "O", "O", "O", "O", "Ag", "Ag", "Ag", "Ag", "Ag", "Ag", "Ag", "Ag", "Ag", "Ag", "Ag", "Ag", "Ag", "Ag", "Ag", "Ag", "Ag", "Ag", "Ag", "Ag", "Ag", "Ag", "Ag", "Ag", "Ag", "Ag", "Ag", "Ag", "Ag", "Ag", "Ag", "Ag", "Ag", "Ag", "Ag", "Ag", "Ag", "Ag", "Ag", "Ag"], "positions_angstrom": [[1.703, 1.59, 5.5], [4.925, 8.103, 5.5], [4.651, 2.442, 5.941], [1.171, 8.955, 5.941], [3.186, 5.781, 6.031], [6.408, 12.294, 6.031], [6.648, 1.502, 6.378], [3.168, 8.015, 6.378], [0.093, 3.618, 6.38], [3.315, 10.131, 6.38], [4.805, 4.388, 6.647], [1.325, 10.902, 6.647], [1.404, 5.097, 6.925], [4.626, 11.61, 6.925], [6.168, 5.974, 6.684], [2.688, 12.487, 6.684], [3.057, 1.513, 6.936], [6.279, 8.026, 6.936], [2.854, 3.661, 7.434], [6.076, 10.174, 7.434], [5.052, 0.548, 7.64], [1.572, 7.061, 7.64], [1.117, 1.445, 7.983], [4.339, 7.959, 7.983], [5.04, 4.091, 8.615], [1.56, 10.605, 8.615], [1.119, 4.788, 8.985], [4.341, 11.302, 8.985], [3.332, 1.727, 9.221], [-0.148, 8.24, 9.221], [3.088, 3.913, 9.527], [6.31, 10.426, 9.527], [3.292, 5.942, 9.63], [-0.188, 12.456, 9.63], [4.828, 0.314, 9.787], [1.348, 6.828, 9.787], [1.358, 0.984, 9.957], [4.58, 7.497, 9.957], [6.125, 1.89, 10.124], [2.645, 8.4, 10.127], [6.306, 3.917, 10.224], [2.827, 10.428, 10.218], [6.103, 6.09, 10.566], [2.624, 12.6, 10.552], [1.596, 3.024, 10.797], [4.821, 9.534, 10.796], [4.376, 3.745, 11.156], [0.891, 10.259, 11.158], [1.585, 6.44, 11.819], [4.819, 12.94, 11.8], [1.153, 0.743, 12.138], [4.368, 7.258, 12.153], [6.566, 4.179, 12.358], [3.085, 10.689, 12.342], [6.334, 6.329, 12.768], [2.854, 12.844, 12.738], [3.245, 1.856, 13.091], [6.469, 8.366, 13.082], [1.312, 2.73, 12.851], [4.534, 9.25, 12.848], [4.611, 3.429, 13.119], [1.132, 9.942, 13.12], [2.616, 4.242, 13.349], [5.842, 10.74, 13.388], [2.798, 6.324, 13.396], [6.014, 12.842, 13.394], [6.197, 2.021, 13.698], [2.718, 8.556, 13.712], [4.78, 5.389, 13.836], [1.303, 11.906, 13.822], [0.984, 6.254, 14.317], [4.198, 12.722, 14.244], [6.912, 7.852, 16.193], [4.291, 6.52, 16.309], [8.304, 5.139, 16.297], [5.543, 10.387, 16.229], [9.614, 9.094, 16.218], [6.827, 14.39, 16.313], [4.144, 13.078, 16.406], [8.165, 11.735, 16.268], [5.355, 16.904, 16.36], [9.434, 15.632, 16.274], [8.943, 7.175, 18.232], [6.313, 5.889, 18.266], [3.614, 4.574, 18.257], [7.573, 9.755, 18.206], [4.92, 8.478, 18.229], [8.809, 13.661, 18.269], [6.172, 12.357, 18.254], [3.498, 11.041, 18.231], [7.432, 16.303, 18.288], [4.764, 14.976, 18.304], [6.926, 7.815, 20.288], [4.271, 6.513, 20.288], [8.318, 5.21, 20.288], [5.534, 10.421, 20.288], [9.581, 9.118, 20.288], [6.797, 14.328, 20.288], [4.142, 13.026, 20.288], [8.189, 11.723, 20.288], [5.405, 16.934, 20.288], [9.452, 15.631, 20.288], [8.95, 7.164, 22.326], [6.294, 5.861, 22.326], [3.639, 4.559, 22.326], [7.557, 9.769, 22.326], [4.902, 8.467, 22.326], [8.82, 13.677, 22.326], [6.165, 12.374, 22.326], [3.51, 11.072, 22.326], [7.428, 16.282, 22.326], [4.773, 14.98, 22.326]]}, "structure_relaxed_by_DFT": {"cell_angstrom": [[6.702, 0.0, 0.0], [-0.258, 13.026, 0.0], [0.0, 0.0, 27.825]], "elements": ["O", "O", "O", "O", "O", "O", "Hf", "Hf", "O", "O", "Hf", "Hf", "Hf", "Hf", "O", "O", "Hf", "Hf", "O", "O", "O", "O", "O", "O", "O", "O", "O", "O", "O", "O", "Hf", "Hf", "O", "O", "Hf", "Hf", "Hf", "Hf", "O", "O", "Hf", "Hf", "O", "O", "O", "O", "O", "O", "O", "O", "O", "O", "O", "O", "Hf", "Hf", "O", "O", "Hf", "Hf", "Hf", "Hf", "O", "O", "Hf", "Hf", "O", "O", "O", "O", "O", "O", "Ag", "Ag", "Ag", "Ag", "Ag", "Ag", "Ag", "Ag", "Ag", "Ag", "Ag", "Ag", "Ag", "Ag", "Ag", "Ag", "Ag", "Ag", "Ag", "Ag", "Ag", "Ag", "Ag", "Ag", "Ag", "Ag", "Ag", "Ag", "Ag", "Ag", "Ag", "Ag", "Ag", "Ag", "Ag", "Ag", "Ag", "Ag", "Ag", "Ag"], "positions_angstrom": [[1.703, 1.59, 5.5], [4.925, 8.103, 5.5], [4.651, 2.442, 5.941], [1.171, 8.955, 5.941], [3.186, 5.781, 6.031], [6.408, 12.294, 6.031], [6.648, 1.502, 6.378], [3.168, 8.015, 6.378], [0.093, 3.618, 6.38], [3.315, 10.131, 6.38], [4.805, 4.388, 6.647], [1.325, 10.902, 6.647], [1.404, 5.097, 6.925], [4.626, 11.61, 6.925], [6.168, 5.974, 6.684], [2.688, 12.487, 6.684], [3.057, 1.513, 6.936], [6.279, 8.026, 6.936], [2.854, 3.661, 7.434], [6.076, 10.174, 7.434], [5.052, 0.548, 7.64], [1.572, 7.061, 7.64], [1.117, 1.445, 7.983], [4.339, 7.959, 7.983], [5.04, 4.091, 8.615], [1.56, 10.605, 8.615], [1.119, 4.788, 8.985], [4.341, 11.302, 8.985], [3.332, 1.727, 9.221], [-0.148, 8.24, 9.221], [3.088, 3.913, 9.527], [6.31, 10.426, 9.527], [3.292, 5.942, 9.63], [-0.188, 12.456, 9.63], [4.828, 0.314, 9.787], [1.348, 6.828, 9.787], [1.358, 0.984, 9.957], [4.58, 7.497, 9.957], [6.116, 1.889, 10.098], [2.637, 8.4, 10.1], [6.3, 3.911, 10.238], [2.824, 10.422, 10.229], [6.091, 6.087, 10.53], [2.612, 12.596, 10.516], [1.584, 3.027, 10.776], [4.811, 9.538, 10.776], [4.371, 3.748, 11.138], [0.888, 10.262, 11.136], [1.588, 6.385, 11.771], [4.824, 12.881, 11.75], [1.133, 0.749, 12.098], [4.348, 7.264, 12.116], [6.558, 4.163, 12.344], [3.079, 10.669, 12.324], [6.327, 6.317, 12.745], [2.847, 12.832, 12.711], [3.245, 1.85, 12.975], [6.47, 8.363, 12.967], [1.305, 2.725, 12.856], [4.528, 9.244, 12.854], [4.595, 3.419, 13.133], [1.121, 9.929, 13.119], [2.6, 4.233, 13.335], [5.834, 10.727, 13.381], [2.79, 6.326, 13.381], [6.014, 12.842, 13.369], [6.159, 1.996, 13.624], [2.679, 8.53, 13.64], [4.767, 5.399, 13.777], [1.287, 11.908, 13.75], [0.957, 6.269, 14.258], [4.178, 12.717, 14.172], [6.886, 7.839, 16.121], [4.252, 6.511, 16.222], [8.297, 5.116, 16.211], [5.518, 10.363, 16.151], [9.591, 9.098, 16.135], [6.835, 14.348, 16.197], [4.146, 13.057, 16.331], [8.153, 11.702, 16.196], [5.353, 16.885, 16.249], [9.439, 15.621, 16.192], [8.92, 7.154, 18.119], [6.295, 5.865, 18.143], [3.611, 4.559, 18.149], [7.559, 9.737, 18.105], [4.899, 8.458, 18.124], [8.795, 13.656, 18.156], [6.164, 12.343, 18.136], [3.491, 11.031, 18.129], [7.411, 16.277, 18.164], [4.762, 14.972, 18.187], [6.913, 7.803, 20.11], [4.258, 6.5, 20.11], [8.305, 5.198, 20.11], [5.521, 10.408, 20.11], [9.568, 9.106, 20.11], [6.784, 14.316, 20.11], [4.129, 13.014, 20.11], [8.176, 11.711, 20.11], [5.392, 16.922, 20.11], [9.439, 15.619, 20.11], [8.936, 7.152, 22.147], [6.281, 5.849, 22.147], [3.626, 4.546, 22.147], [7.544, 9.757, 22.147], [4.889, 8.454, 22.147], [8.807, 13.665, 22.147], [6.152, 12.362, 22.147], [3.497, 11.06, 22.147], [7.415, 16.27, 22.147], [4.76, 14.968, 22.147]]}, "run_times": ["search of a film's placings with PET-MAD (112 atoms): 51 s on 16 vCPUs (Intel Xeon).", "r²SCAN+rVV10 relaxation of a slab, 5 runs (40 to 112 atoms): 72 to 375 s each on 16 vCPUs (AMD EPYC, Intel Xeon).", "r²SCAN+rVV10 levels of a slab (112 atoms): 85 s on 16 vCPUs (AMD EPYC)."]}